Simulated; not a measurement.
{"formula": "SrGeO3", "space_group": "Pm-3m", "property": "effective masses", "method": {"name": "r²SCAN without spin–orbit coupling or phonons, as the bare bands' conductivity masses, averaged over each edge's carriers at 300 K", "program": "The DFT code and BoltzTraP2 26.3.1"}, "notes": ["The distance to the next band is the least at one k-point, among the states within 0.1 eV of the edge.", "The remaining notes are on the crystal's structure and ground state.", "The measured crystal that matches it was made under high pressure, and may be only metastable at normal pressure.", "A real form can lie above another if it is made at high pressure or temperature. DFT can also misrank two forms, as r²SCAN puts rutile above anatase, and hcp Co above bcc."], "caution": "Some of these results are doubtful; see the notes after them.", "structure": {"cell": {"a": 3.803}, "sites": [["Sr", "1a", 0, 0, 0], ["Ge", "1b", 0.5, 0.5, 0.5], ["O", "3c", 0, 0.5, 0.5]], "relaxed_in": "r²SCAN", "starting_structure": "a measured one from the Crystallography Open Database"}, "values": {"electron_mass_mₑ": 0.19, "electron_density_of_states_mass_mₑ": 0.18, "effective_density_of_conduction_states_at_300_K_per_cm3": 2e+18, "conduction_bottom_at": "Γ", "distance_to_the_next_conduction_band_eV": "over 5", "hole_mass_mₑ": 1.7, "hole_density_of_states_mass_mₑ": 4.8, "effective_density_of_valence_states_at_300_K_per_cm3": 2.6e+20, "valence_top_at": "R", "distance_to_the_next_valence_band_eV": 0.0}, "ground_state": {"method": "r²SCAN", "program": "dft", "energy_above_hull_meV_per_atom": 84, "magnetic_order": "none"}, "notes_on_the_results": {"notes": ["Electrons, whose edge lies at Γ: 0.19 mₑ in all directions. Their density-of-states mass, with all bands and valleys, is 0.18 mₑ. At the edge's own wavevector, the next band lies 5.33 eV higher. Among the states within 0.1 eV of the edge, that vertical distance falls to about 5.27 eV.", "Three bands meet at the valence top.", "The gap of these bands, 0.95 eV, is well under HSE06's with spin–orbit coupling, 2.01, so a light band's mass is probably too light.", "The remaining notes are on the crystal's structure and ground state.", "The crystal lies 84 meV per atom above another structure of this formula, a measured one (COD 1530475) in space group P-1.", "At its size, the gap in r²SCAN is typically 20 to 40% too narrow, by our tests, and can be under half the real one."], "on_the_method": {"known_error": "These bands' gap is far from HSE06's, which our tests don't cover, and a light band's mass can then be off by a factor of two or more."}}, "run_times": {"this_property": ["r²SCAN single point with band energies, 7 runs (5 atoms, 500 k-points): from 1 s (bands at 16 k-points) to 7 s (bands at 320 k-points) on 4 vCPUs (AMD EPYC), summing to 21 s.", "BoltzTraP2, band interpolation and Boltzmann transport (5 atoms, 4 bands, 278 irreducible k-points): 47 s on 4 vCPUs (AMD EPYC).", "Together these used 4.5 vCPU-minutes."]}}